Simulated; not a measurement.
{"formula": "BaPd2Bi", "space_group": "Pmmn", "property": "Bader charges", "method": {"name": "r²SCAN+rVV10, with Bader's analysis of the density", "program": "our DFT code", "known_error": "In our tests on over 100 crystals, our DFT code's and VASP's mean charges of an element differed by 0.01 e in the median, and by about 0.3 e at most, in perchlorates, where our DFT code's match a calculation with all the electrons."}, "notes": ["A Bader charge is not an oxidation state: in a salt it's usually smaller, and in an alloy it also counts how the atoms share the space.", "Our own script averages the atoms' charges, and gives any maximum of the density on a bond between two like atoms of a non-metal or metalloid to those atoms.", "Electrons between the atoms, as in an electride, count as an atom's unless the density has a maximum there.", "The values leave out spin–orbit coupling."], "values": {"mean_charges_e": {"Ba": 1.29, "Pd": -0.55, "Bi": -0.19}, "mean_basin_volumes_Å3": {"Ba": 28.1, "Pd": 23.0, "Bi": 31.1}}, "structure": {"origin_choice": 2, "cell": {"a": 4.846, "b": 7.288, "c": 5.949}, "sites": [["Ba", "2a", 0.25, 0.25, 0.1419], ["Pd", "4e", 0.25, 0.0561, 0.605], ["Bi", "2b", 0.25, 0.75, 0.3257]], "relaxed_in": "r²SCAN+rVV10", "starting_structure": "a calculated one from the Alexandria database"}, "ground_state": {"method": "r²SCAN+rVV10", "program": "our DFT code", "energy_above_hull_meV_per_atom": 19, "magnetic_order": "none"}, "run_times": {"this_property": ["Our DFT code, r²SCAN+rVV10 single point with Bader charges (8 atoms, 420 k-points): 38 s on 4 vCPUs (AMD EPYC)."]}}